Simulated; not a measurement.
{"formula": "LaPt3Ga2", "space_group": "P6/mmm", "property": "relaxed structure and formation energy", "method": {"name": "r²SCAN", "program": "our DFT code", "known_error": "On alloys and other crystals with few anions or none in our tests, it missed measured formation enthalpies by 0.05 eV per atom and volumes by 1.5% on average. Its competing phases and elements may have used any of our builds. Put on one zero, their energies agreed within 0.13 meV per atom in nine of ten, but about one magnetic run in fifty ended in another state."}, "notes": ["A learned potential took the relaxation's first steps, and DFT finished it. No distortion of lower symmetry was looked for, except any that an order of spins or orbitals brings, so the crystal may be unstable against one.", "The values with spin–orbit coupling rest on a further run, with no atom moved. All the others leave it out. In our tests on six compounds, our DFT code and VASP differed by 0.01 eV per atom on average in the coupling's effect on the formation energy.", "The hull is built from a list of measured and predicted phases of these elements, in the same method. Most of those were relaxed by a learned potential and then loosely by DFT, which in a few left the potential's cell as it was.", "In our tests the cohesive energies of 22 transition metals missed by 0.4 eV per atom on average, and a compound carries its elements' errors in proportion.", "The states at the Fermi level are averaged over about 0.1 eV.", "The formation energy is relative to double hcp La, fcc Pt and α-Ga.", "Our list of phases has no other structure of this formula, so none was compared.", "The relaxed crystal is itself among the listed phases, one from the Materials Project."], "structure": {"cell": {"a": 5.632, "c": 3.997}, "sites": [["La", "1a", 0, 0, 0], ["Pt", "3g", 0.5, 0, 0.5], ["Ga", "2c", "1/3", "2/3", 0]], "relaxed_in": "r²SCAN", "before_relaxation": {"source": "a calculated one from the Materials Project", "space_group": "P6/mmm", "cell": {"a": 5.628, "c": 4.006}, "sites": [["La", "1a", 0, 0, 0], ["Pt", "3g", 0.5, 0, 0.5], ["Ga", "2c", "1/3", "2/3", 0]]}}, "values": {"formation_energy_eV_per_atom": -1.011, "energy_above_hull_meV_per_atom": 0, "cohesive_energy_eV_per_atom": 5.45, "band_gap_eV": 0.0, "states_at_fermi_level_per_eV_per_atom": 0.31, "unenhanced_sommerfeld_coefficient_mJ_per_K2_per_mol_of_atoms": 0.72, "density_g_per_cm3": 13.06, "volume_Å3_per_atom": 18.3, "magnetic_order": "none", "formation_energy_with_spin_orbit_eV_per_atom": -0.988, "band_gap_with_spin_orbit_eV": 0.0, "states_at_fermi_level_with_spin_orbit_per_eV_per_atom": 0.31, "dimensions_of_bonding": 3, "is_polar": false, "nearest_neighbours_Å": {"Pt–Ga": 2.58, "La–Ga": 3.25}, "neighbours": {"La": "6 Ga at 3.25 Å, 12 Pt at 3.45 Å and 2 La at 4.00 Å", "Pt": "4 Ga at 2.58 Å, 4 Pt at 2.82 Å and 4 La at 3.45 Å [icosahedron]", "Ga": "6 Pt at 2.58 Å, 3 La at 3.25 Å and 3 Ga at 3.25 Å"}, "lowest_mixture_of_other_formulas": [{"formula": "LaPt2Ga2", "space_group": "P4/nmm", "share_of_atoms": 0.521, "formation_energy_eV_per_atom": -1.074, "structure_is_by_analogy": true}, {"formula": "LaPt4Ga", "space_group": "Cmmm", "share_of_atoms": 0.25, "formation_energy_eV_per_atom": -0.981, "structure_is_by_analogy": true}, {"formula": "LaPt6Ga4", "space_group": "P-6m2", "share_of_atoms": 0.229, "formation_energy_eV_per_atom": -0.872, "structure_is_from": "Alexandria"}], "energy_above_that_mixture_meV_per_atom": -7}, "notes_on_the_results": {"notes": ["No lower state came from starting with parallel spins."]}, "run_times": {"relaxation_and_ground_state": ["The learned potential PET-MAD, first guess at the structure, which DFT may not use (6 atoms): 12 s on 4 vCPUs (Intel Xeon).", "Our DFT code, r²SCAN single point, 5 runs (6 atoms): from 6 s (441 k-points, light settings) to 11 s (441 k-points, spin-polarised, light settings) on 4 vCPUs (AMD EPYC), summing to 44 s.", "Our DFT code, r²SCAN relaxation (6 atoms, 490 k-points, 5 steps): 11 s on 4 vCPUs (AMD EPYC).", "Our DFT code, r²SCAN relaxation (6 atoms, 972 k-points, 4 steps): 8 s on 16 vCPUs (AMD EPYC).", "Our DFT code, r²SCAN single point with band energies (6 atoms, 490 k-points, bands at 185 k-points): 11 s on 4 vCPUs (AMD EPYC).", "Our DFT code, r²SCAN single point with density of states (6 atoms, 200 k-points, 1,600-point k-mesh for the density of states): 10 s on 4 vCPUs (AMD EPYC).", "Our DFT code, r²SCAN+SOC single point with density of states (6 atoms, 200 k-points, 1,600-point k-mesh for the density of states): 13 s on 16 vCPUs (AMD EPYC).", "Together these used 11 vCPU-minutes."]}}